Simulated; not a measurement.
{"formula": "KNiScCl6", "space_group": "P312", "property": "Bader charges", "method": {"name": "r²SCAN+U+rVV10 (U = 2.4 eV on Ni), with Bader's analysis of the density", "program": "our DFT code", "known_error": "In our tests on over 100 crystals, our DFT code's and VASP's mean charges of an element differed by 0.01 e in the median, and by about 0.3 e at most, in perchlorates, where our DFT code's match a calculation with all the electrons."}, "notes": ["A Bader charge is not an oxidation state: in a salt it's usually smaller, and in an alloy it also counts how the atoms share the space.", "Our own script averages the atoms' charges, and gives any maximum of the density on a bond between two like atoms of a non-metal or metalloid to those atoms.", "The remaining notes are on the crystal's structure and ground state.", "In our tests on five chlorides and bromides, the gap in r²SCAN with a U was up to 1.5 eV too narrow.", "r²SCAN+U+rVV10 can choose the wrong magnetic order, or give one to a crystal that really has none."], "caution": "The crystal's structure or ground state is in some doubt; see the notes after the results.", "structure": {"cell": {"a": 6.343, "c": 6.8}, "sites": [["K", "1a", 0, 0, 0], ["Ni", "1d", "1/3", "2/3", 0.5], ["Sc", "1f", "2/3", "1/3", 0.5], ["Cl", "6l", 0.0085, 0.3721, 0.7058]], "relaxed_in": "r²SCAN+U+rVV10 (U = 2.4 eV on Ni)", "starting_structure": "a calculated one from the Alexandria database"}, "values": {"mean_charges_e": {"K": 0.88, "Ni": 1.19, "Sc": 2.02, "Cl": -0.68}, "mean_basin_volumes_Å3": {"K": 21.6, "Ni": 10.2, "Sc": 9.6, "Cl": 31.5}}, "ground_state": {"method": "r²SCAN+U+rVV10", "program": "our DFT code", "energy_above_hull_meV_per_atom": 18, "magnetic_order": "ferromagnetic", "kind_of_order_is_decided_in_this_method": false}, "notes_on_the_results": {"notes": ["The basins leave out 3% of the cell, where the density is under 0.001 electrons per bohr³.", "The remaining notes are on the crystal's structure and ground state.", "The magnetic order is undecided, since the lowest states are too close to rank with confidence."]}, "run_times": {"this_property": ["Our DFT code, r²SCAN+U+rVV10 single point with Bader charges (9 atoms, 192 k-points, spin-polarised): 1.9 min on 4 vCPUs (Intel Xeon)."]}}